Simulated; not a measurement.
{"formula": "Ca2PtSb", "space_group": "P2_1/m", "property": "plasma frequency and Fermi velocity", "method": {"name": "r²SCAN+rVV10", "program": "The DFT code and BoltzTraP2 26.3.1", "known_error": "In our tests on 28 metals, its plasma frequencies missed the measured ones by 13% in the median and were mostly too high, most of all in the magnets Fe and FeSn, at 1.7 and 2.6 times the measured."}, "notes": ["BoltzTraP2 interpolated the bands from 2050 irreducible k-points. The sums over the Fermi surface are at 300 K, without spin–orbit coupling. The plasma frequency is Drude's, unscreened. All electrons are taken to have one mean free path λ, which isn't calculated. Correlations that make electrons heavier are left out."], "values": {"plasma_frequency_eV": 2.73, "rms_fermi_velocity_1e5_m_per_s": 3.44, "resistivity_times_mean_free_path_1e-16_ohm_m2": 24.6, "lowest_plasma_frequency_eV": 1.36, "highest_plasma_frequency_eV": 3.83, "resistivity_times_mean_free_path_along_best_axis_1e-16_ohm_m2": 13.7, "resistivity_times_mean_free_path_along_worst_axis_1e-16_ohm_m2": 74.8}, "structure": {"cell": {"a": 5.938, "b": 4.486, "c": 8.219, "beta": 108.75}, "sites": [["Ca", "2e", 0.1788, 0.25, 0.4128], ["Ca", "2e", 0.7377, 0.25, 0.9382], ["Pt", "2e", 0.1661, 0.25, 0.7858], ["Sb", "2e", 0.6282, 0.25, 0.2916]], "relaxed_in": "r²SCAN+rVV10", "starting_structure": "a calculated one from the Alexandria database"}, "ground_state": {"method": "r²SCAN+rVV10", "program": "dft", "energy_above_hull_meV_per_atom": 150, "magnetic_order": "none"}, "notes_on_the_results": {"notes": ["The plasma frequency is 3.83 eV along b, 2.42 at 16° from [10−1] and 1.36 at 4° from [101], with a root mean square of 2.73. On their own k-mesh, these sums have 0.62 states per eV and atom at the Fermi level.", "The resistivity times λ is 13.7 × 10⁻¹⁶ Ω m² along b, 28.3 at 15° from [10−1] and 74.8 at 4° from [101], with a harmonic mean of 24.6."]}, "run_times": {"this_property": ["r²SCAN+rVV10 single point with band energies, 8 runs (8 atoms, 240 k-points): from 15 s (bands at 288 k-points) to 42 s (bands at 320 k-points) on 16 vCPUs, summing to 3.1 min.", "BoltzTraP2, band interpolation and Boltzmann transport, 4 runs (8 atoms, 4 bands): from 2 s (112 irreducible k-points) to 18 s (2,050 irreducible k-points) on 4 vCPUs (AMD EPYC), summing to 26 s.", "Together these used 51 vCPU-minutes."]}}